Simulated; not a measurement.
{"formula": "LaRh2PtB", "space_group": "P4/mmm", "property": "orbital make-up of the electronic states", "method": {"name": "r²SCAN, with Löwdin's projections of the states", "program": "our DFT code", "known_error": "In our tests on 61 crystals, our DFT code and VASP agreed within 0.05 eV on a centre and 1 point on a share nine times in ten, but another choice of orbitals often changes a share by 10 to 60% of itself, and typically moves a centre by 0.1 eV, or by 0.3 for an early metal's d and 0.7 for a metal's p."}, "notes": ["Our DFT code projects the states on free atoms' orbitals, made orthogonal by Löwdin's method, and our own script averages over energy, so counts and shares are approximate.", "A shell's centre is the mean energy of the middle 80% of its filled states, over all its element's atoms, and its marks are the means around their 10% and 90% points. Its count includes its share of the bonds, so a formally empty shell has one too.", "Energies are from the Fermi level, and states are counted down to −12 eV, or −17 for La 5d and B 2p. A shell may have gaps between its marks, so its centre is a mean and needn't be a level. Weight in a distant band can pull a mark far out, and the centre too.", "Densities of states are of both spins, and are converged to about 5%, except beside narrow peaks and in dips. Those at the Fermi level are averaged over about 0.1 eV, so beside a steep edge they take in its tail.", "The rest of the states lies in shells that aren't named, such as most elements' outer s, or in no orbital, as between the atoms. Most metals' empty p shells aren't projected on, so their neighbours' counts and shares take in part of that weight.", "The d shell of La is wide enough to take in part of the neighbours' states, so its weight in the filled states and at the Fermi level can be too high.", "The f shell of La is empty in the free atom, so its count is mixed in from other states, and its weight in the filled states and at the Fermi level depends much on the projection.", "These states are calculated without spin–orbit coupling, which would split Pt 5d."], "structure": {"cell": {"a": 4.319, "c": 4.255}, "sites": [["La", "1a", 0, 0, 0], ["Rh", "2e", 0, 0.5, 0.5], ["Pt", "1c", 0.5, 0.5, 0], ["B", "1d", 0.5, 0.5, 0.5]], "relaxed_in": "r²SCAN", "starting_structure": "a calculated one from the Open Quantum Materials Database"}, "values": {"filled_shells": {"La 5d": {"electrons_per_atom": 2.1, "centre_eV": -3.61, "lower_mark_eV": -6.1, "upper_mark_eV": -1.7}, "La 4f": {"electrons_per_atom": 0.2, "centre_eV": -2.87, "lower_mark_eV": -5.0, "upper_mark_eV": -1.7}, "Rh 4d": {"electrons_per_atom": 8.3, "centre_eV": -2.84, "lower_mark_eV": -5.3, "upper_mark_eV": -1.3}, "Pt 5d": {"electrons_per_atom": 8.8, "centre_eV": -4.28, "lower_mark_eV": -6.3, "upper_mark_eV": -2.1}, "B 2p": {"electrons_per_atom": 2.4, "centre_eV": -5.07, "lower_mark_eV": -7.1, "upper_mark_eV": -2.0}}, "states_at_the_fermi_level_per_eV_per_atom": 0.13, "mean_states_per_eV_per_atom_in_ranges_from_the_fermi_level": {"−1.5 to 0 eV": 0.39, "−0.3 to 0 eV": 0.074, "0 to 0.3 eV": 0.34, "0 to 1.5 eV": 0.53}, "shares_at_the_fermi_level_percent": {"Rh 4d": 47, "B 2p": 18, "Pt 5d": 10, "La 5d": 5, "La 4f": 2, "the rest": 18}, "states_at_the_fermi_level_per_eV_per_atom_of_its_element": {"La 5d": 0.031, "La 4f": 0.01, "Rh 4d": 0.15, "Pt 5d": 0.062, "B 2p": 0.12}}, "ground_state": {"method": "r²SCAN", "program": "our DFT code", "energy_above_hull_meV_per_atom": 44, "magnetic_order": "none"}, "notes_on_the_results": {"notes": ["Within 1.5 eV of the Fermi level the density of states, per eV and atom and averaged over about 0.1 eV, is highest (0.89) at −1.00 eV. Within 1.5 eV of the Fermi level it is lowest (0.059) at −0.35 eV."]}, "run_times": {"this_property": ["Our DFT code, r²SCAN single point with density of states (5 atoms, 8×8×8 k-mesh, 3,600-point k-mesh for the density of states): 29 s on 4 vCPUs (AMD EPYC)."]}}